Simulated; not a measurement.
{"formula": "SrGeP2", "space_group": "I-42d", "property": "effective masses", "method": {"name": "r²SCAN without spin–orbit coupling or phonons, as the bare bands' conductivity masses, averaged over each edge's carriers at 300 K", "program": "The DFT code and BoltzTraP2 26.3.1", "known_error": "In our tests against HSE06 with spin–orbit coupling, r²SCAN's mean masses were 8% off for the electrons of 12 semiconductors and 13% off for the holes of nine, which were mostly too light."}, "notes": ["A carrier's mass is the harmonic mean over directions.", "The distance to the next band is the least at one k-point, among the states within 0.1 eV of the edge.", "Coordinates of k are in the reciprocal axes of the conventional cell."], "structure": {"cell": {"a": 6.961, "c": 8.03}, "sites": [["Sr", "4a", 0, 0, 0], ["Ge", "4b", 0, 0, 0.5], ["P", "8d", 0.3332, 0.25, 0.125]], "relaxed_in": "r²SCAN", "starting_structure": "a calculated one from the Alexandria database"}, "values": {"electron_mass_mₑ": 0.44, "electron_masses_by_direction_mₑ": {"in the ab plane": 0.42, "along c": 0.48}, "electron_density_of_states_mass_mₑ": 1.0, "effective_density_of_conduction_states_at_300_K_per_cm3": 2.7e+19, "conduction_bottom_at": "near k = (0.65, 0, 0)", "distance_to_the_next_conduction_band_eV": 0.47, "hole_mass_mₑ": 0.39, "hole_masses_by_direction_mₑ": {"in the ab plane": 0.59, "along c": 0.24}, "hole_density_of_states_mass_mₑ": 0.42, "effective_density_of_valence_states_at_300_K_per_cm3": 6.7e+18, "valence_top_at": "Γ", "distance_to_the_next_valence_band_eV": 1.33}, "ground_state": {"method": "r²SCAN", "program": "dft", "energy_above_hull_meV_per_atom": 63, "magnetic_order": "none"}, "notes_on_the_results": {"notes": ["The remaining notes are on the crystal's structure and ground state.", "At its size, the gap in r²SCAN is typically 20 to 40% too narrow, by our tests, and can be under half the real one."]}, "run_times": {"this_property": ["r²SCAN single point with band energies, 3 runs (8 atoms, 75 k-points): from 6 s (bands at 1 k-point) to 18 s (bands at 138 k-points) on 4 vCPUs (AMD EPYC), summing to 36 s.", "r²SCAN single point with band energies, 4 runs (8 atoms, 75 k-points): from 13 s (bands at 208 k-points) to 18 s (bands at 320 k-points) on 16 vCPUs, summing to 59 s.", "BoltzTraP2, band interpolation and Boltzmann transport (8 atoms, 3 bands, 591 irreducible k-points): 15 s on 4 vCPUs (AMD EPYC).", "Together these used 19 vCPU-minutes."]}}